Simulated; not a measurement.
{"formula": "CdTcO4Cl", "space_group": "C2/m", "property": "spin–orbit splittings at the band edges", "method": {"name": "r²SCAN with spin–orbit coupling", "program": "dft", "known_error": "In our tests on 11 semiconductors with no atom heavier than tellurium, r²SCAN's split-off energies were typically 5% under the measured ones (in Carrier and Wei, arXiv:cond-mat/0403409), while its gaps are usually too narrow, and its spin splittings have had only one test against measurement (Sakano et al., arXiv:1205.3005)."}, "notes": ["The bands, and so the gap, were made self-consistent with spin–orbit coupling, with no atom moved.", "The crystal has an inversion, which with time reversal keeps every level twofold, so no band's spins are split.", "Coordinates of k are in the reciprocal axes of the conventional cell.", "The remaining notes are on the crystal's structure and ground state.", "The gap in r²SCAN is typically 20 to 30% too narrow, by our tests."], "values": {"r²SCAN_gap_without_the_coupling_eV": 2.66, "r²SCAN_gap_with_the_coupling_eV": 2.66, "valence_top_at": "zone-boundary point k = (1, 0, −0.5)", "conduction_bottom_at": "near k = (0.69, 0.01, −0.13)", "valence_spin_splitting_meV": 0, "valence_spin_splitting_coefficient_α_eV_Å": 0, "conduction_spin_splitting_meV": 0, "conduction_spin_splitting_coefficient_α_eV_Å": 0}, "structure": {"cell": {"a": 9.101, "b": 7.322, "c": 9.795, "beta": 119.74}, "sites": [["Cd", "4i", 0.1589, 0, 0.2004], ["Tc", "4i", 0.353, 0, 0.6558], ["O", "4i", 0.2035, 0, 0.4597], ["O", "4i", 0.4499, 0, 0.3264], ["O", "8j", 0.1725, 0.3101, 0.2567], ["Cl", "4i", 0.1597, 0, 0.9422]], "relaxed_in": "r²SCAN", "starting_structure": "a calculated one from the Alexandria database"}, "ground_state": {"method": "r²SCAN", "program": "dft", "energy_above_hull_meV_per_atom": 10, "magnetic_order": "none"}, "notes_on_the_results": {"notes": ["Without the coupling, neither edge is a threefold level that lies clear of the other bands, so no split-off energy is given."]}, "run_times": {"this_property": ["r²SCAN+SOC single point with band energies (14 atoms, 45 k-points, with a search for the band edges over many further k-points): 21 s on 16 vCPUs (Intel Xeon)."]}}